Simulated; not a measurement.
{"formula": "ZrAg2Zn3", "space_group": "P4/mmm", "property": "optical response and colour of a metal", "method": {"name": "r²SCAN", "program": "dft", "known_error": "In our tests on 21 metals, its reflectance near 633 nm missed the measured one by 4 percentage points in the median, but by 19 to 28 in copper, TiN and AuAl₂, and in an earlier test by 38 in VN."}, "notes": ["The spectrum is that of independent particles, without local fields or spin–orbit coupling. The free electrons' damping isn't calculated, but taken as 0.1 eV. The transitions between bands are smeared by 0.1 eV, and their lifetimes, which would smooth peaks and dips, are left out.", "A reflectance is a flat surface's at normal incidence, and the colour is that of its mirror reflection in daylight. They and ε are means over polarisations. The film is free-standing and has that mean ε, and the sunlight is AM1.5G. The sphere is far smaller than the wavelength, and a value for a range is a mean over photon energy. The dip is the lowest clear local minimum from 390 to 750 nm, and its place is only rough.", "r²SCAN puts the filled d bands of Ag too high, so any transitions from them begin too low, in a true metal by some tenths of an eV.", "The lowest plasmon is taken as the first energy at which ε₁ rises through zero with an ε₂ under 2, or under 5 if that zero is sharp. The strongest peak of energy loss can lie far higher. Over 8 eV ε₁ often grazes zero, so the plasmon can be many eV wide, and another zero could have counted. Its energy hasn't been tested against measurement."], "structure": {"cell": {"a": 3.075, "c": 10.437}, "sites": [["Zr", "1a", 0, 0, 0], ["Ag", "2g", 0, 0, 0.3415], ["Zn", "1d", 0.5, 0.5, 0.5], ["Zn", "2h", 0.5, 0.5, 0.1851]], "relaxed_in": "r²SCAN", "starting_structure": "a calculated one from the Alexandria database"}, "values": {"unscreened_plasma_energy_of_free_electrons_eV": 5.67, "least_unscreened_plasma_energy_over_polarisations_eV": 4.4, "polarisation_of_plasmon_and_onset": "across c", "lowest_plasmon_eV": 12.94, "interband_onset_eV": null, "reflectance_percent": {"450 nm": 42, "550 nm": 56, "633 nm": 71, "650 nm": 73}, "permittivity_at_633_nm": {"ε1": -12, "ε2": 10}, "dip_in_reflectance": {"wavelength_nm": 440, "reflectance_percent": 41}, "interband_ε2": {"0.5 eV": 77, "0.75 eV": 63, "1 eV": 54, "1.25 eV": 34, "1.5 eV": 20, "2 eV": 9.5, "3 eV": 11, "5 eV": 5.9}, "plasmonic_quality_−ε1/ε2_at_633_nm": 1.1, "colour_CIELAB": {"L*": 81, "a*": 6, "b*": 16, "C*": 17}, "sunlight_absorbed_by_an_opaque_piece_percent": 31, "daylight_through_a_10_nm_film_percent": 39, "width_of_hyperbolic_range_eV": 0.0, "absorption_of_a_small_sphere_in_water_um2_per_um3": {"400 to 700 nm": 23, "700 to 1350 nm": 3.1}, "mean_interband_ε2_from_800_to_2500_nm": 48}, "ground_state": {"method": "r²SCAN", "program": "dft", "energy_above_hull_meV_per_atom": 79, "magnetic_order": "none"}, "notes_on_the_results": {"notes": ["The free electrons' plasma energy is 5.67 eV (6.2 across c and 4.4 along c). The plasmon is given for light polarised across c, where the crystal conducts best. That polarisation's ε₁ first rises through zero at 2.74 eV, but with an ε₂ of 9.3 that is too damped to count as a plasmon. The lowest zero that is sharp, or has little loss, is the plasmon at 12.94 eV.", "Up to 8 eV, the mean ε₂ of the transitions between bands has a local peak of 17 at 4.0 eV. For light polarised across c, the ε₂ of the transitions between bands is already over 1 at 0.3 eV, the lowest energy that is looked at, so no onset is given. A clear window, in which it stays under 1 just above the plasmon, is looked for only where the plasmon lies under 5 eV.", "Between 0.5 and 5 eV, a small sphere of it in water absorbs with its most prominent peak at 2.62 eV, where its cross-section for each volume is 29 μm² per μm³ and ε is −1.3 + 9.1i for the polarisation that absorbs most. By 5 eV that cross-section has risen further, to 86. The sphere's plasmon needs ε₁ near −3.5 and a small ε₂.", "From 2.75 eV to 2.95 eV, ε₁ is negative for one polarisation and positive for another, and that is the widest of several such stretches. But to count as hyperbolic it has to be larger in size than ε₂ in both, and no such range is 0.05 eV wide. Within that stretch it comes nearest at 2.83 eV, where ε is 0.87 + 9.9i across c and −0.78 + 9.4i along c."]}, "run_times": {"this_property": ["r²SCAN single point with independent-particle optics (6 atoms, 588 k-points, 147-point k-mesh for the optics, 81 bands, k·p interpolation between the k-points): 39 s on 4 vCPUs (Intel Xeon)."]}}